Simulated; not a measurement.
{"formula": "Mn5Fe5C4", "space_group": "P1", "property": "plasma frequency and Fermi velocity", "method": {"name": "r²SCAN", "program": "The DFT code and BoltzTraP2 26.3.1", "known_error": "In our tests on 28 metals, its plasma frequencies missed the measured ones by 13% in the median and were mostly too high, most of all in the magnets Fe and FeSn, at 1.7 and 2.6 times the measured."}, "notes": ["BoltzTraP2 interpolated the bands from 2244 irreducible k-points. The sums over the Fermi surface are at 300 K, without spin–orbit coupling. The plasma frequency is Drude's, unscreened. All electrons are taken to have one mean free path λ, which isn't calculated. Correlations that make electrons heavier are left out.", "These are the figures of the magnetic order that is given, and can change much with that order.", "The remaining notes are on the crystal's structure and ground state.", "r²SCAN puts the magnetic metals Cr, Fe and Co too low in energy beside many of their compounds, so one that has been made can seem unstable, most of all where that element is among its competing phases.", "r²SCAN can give a metal moments that are too large, or that the real one lacks, and can choose the wrong order."], "structure": {"cell": {"a": 4.835, "b": 5.046, "c": 6.081, "alpha": 97.47, "beta": 111.18, "gamma": 90.22}, "sites": [["Mn", "1a", 0, 0, 0], ["Mn", "1a", 0.046, 0.539, 0.4202], ["Mn", "1a", 0.1816, 0.0407, 0.4314], ["Mn", "1a", 0.2321, 0.5813, 0.857], ["Mn", "1a", 0.4375, 0.0876, 0.8629], ["Fe", "1a", 0.452, 0.3804, 0.2534], ["Fe", "1a", 0.5874, 0.871, 0.2396], ["Fe", "1a", 0.6466, 0.7062, 0.6227], ["Fe", "1a", 0.7793, 0.2011, 0.605], ["Fe", "1a", 0.7935, 0.497, -0.0089], ["C", "1a", 0.032, 0.8749, 0.6544], ["C", "1a", 0.1983, 0.7078, 0.2024], ["C", "1a", 0.4252, 0.3715, 0.6355], ["C", "1a", 0.8025, 0.2057, 0.2172]], "relaxed_in": "r²SCAN", "starting_structure": "a calculated one from the Materials Project"}, "values": {"plasma_frequency_eV": 2.2, "rms_fermi_velocity_1e5_m_per_s": 2.05, "resistivity_times_mean_free_path_1e-16_ohm_m2": 22.8, "lowest_plasma_frequency_eV": 2.07, "highest_plasma_frequency_eV": 2.33, "resistivity_times_mean_free_path_along_best_axis_1e-16_ohm_m2": 20.9, "resistivity_times_mean_free_path_along_worst_axis_1e-16_ohm_m2": 24.8, "spin_polarisation_of_current_percent": 37}, "ground_state": {"method": "r²SCAN", "program": "dft", "energy_above_hull_meV_per_atom": 122, "magnetic_order": "ferromagnetic"}, "notes_on_the_results": {"notes": ["The plasma frequency is 2.33 eV at 22° from the normal to the ac plane, 2.19 at 22° from [10−1] and 2.07 at 18° from [1−11], with a root mean square of 2.20.", "The resistivity times λ is 20.9 × 10⁻¹⁶ Ω m² at 20° from the normal to the ac plane, 22.9 at 11° from a and 24.8 at 24° from c, with a harmonic mean of 22.8.", "The mean plasma frequency is 1.82 eV for the majority spin and 1.24 eV for the minority spin, which add in squares. In these sums the two spins have 0.22 and 0.22 states per eV and atom, with root-mean-square velocities of 2.40 and 1.62 × 10⁵ m/s. With one relaxation time, the current's spin polarisation is 37%, in favour of the majority spin."]}, "run_times": {"this_property": ["r²SCAN single point with band energies, 12 runs (14 atoms, 672 k-points, spin-polarised): from 59 s (bands at 281 k-points) to 3.8 min (bands at 374 k-points) on 16 vCPUs, summing to 32 min.", "BoltzTraP2, band interpolation and Boltzmann transport, 3 runs (14 atoms): from 5 s (12 bands, 281 irreducible k-points) to 22 s (13 bands, 2,244 irreducible k-points) on 4 vCPUs (Intel Xeon), summing to 33 s.", "Together these used 8.7 vCPU-hours."]}}